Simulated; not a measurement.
{"formula": "Cs2CaF4", "space_group": "I4/mmm", "property": "band gap under pressure", "method": {"name": "r²SCAN, from cells of slightly less and more volume with the shape and atoms relaxed, at 0 K", "program": "dft", "known_error": "In our tests of r²SCAN on nine mostly stiff crystals without moments, the gap's dE/d ln V was on average 1.0 eV from the measured one and its dE/dP 7 meV per GPa, though a soft crystal's error per GPa can be many times that."}, "notes": ["The remaining notes are on the crystal's structure and ground state.", "The gap of a halide in r²SCAN is typically 25 to 35% too narrow, by our tests."], "values": {"gap_slope_with_pressure_meV_per_GPa": 130, "gap_slope_with_log_volume_eV": -4.9, "least_direct_gap_slope_with_log_volume_eV": -5.17, "hydrostatic_bulk_modulus_GPa": 37.8}, "structure": {"cell": {"a": 4.491, "c": 14.869}, "sites": [["Cs", "4e", 0, 0, 0.3508], ["Ca", "2a", 0, 0, 0], ["F", "4c", 0, 0.5, 0], ["F", "4e", 0, 0, 0.1513]], "relaxed_in": "r²SCAN", "starting_structure": "a calculated one from the Materials Project"}, "ground_state": {"method": "r²SCAN", "program": "dft", "energy_above_hull_meV_per_atom": 0, "band_gap_eV": 7.04, "magnetic_order": "none"}, "notes_on_the_results": {"notes": ["With 2% less and more volume (steps of 0.02 in ln V), and the shape and atoms relaxed, the pressure changes by +0.80 and −0.71 GPa, which is a bulk modulus of 37.8 GPa. Each 1% of volume changes a by 0.31% and c by 0.39%.", "The r²SCAN gap changes by +99 meV when squeezed and by −97 meV when stretched, so dE/d ln V is −4.90 eV and dE/dP is 129.8 meV per GPa.", "The least direct gap changes by +104 meV when squeezed and by −103 meV when stretched, so its dE/d ln V is −5.17 eV and its dE/dP is 137.0 meV per GPa."]}, "run_times": {"this_property": ["r²SCAN relaxation in a fixed cell, 5 runs (7 atoms, 243 k-points): from 7 s (1 step) to 17 s (4 steps) on 4 vCPUs (AMD EPYC), summing to 60 s.", "r²SCAN single point with band energies, 3 runs (7 atoms, 75 k-points, bands at 40 k-points): 10 to 17 s each on 4 vCPUs (AMD EPYC), summing to 39 s.", "Together these used 6.6 vCPU-minutes."]}}